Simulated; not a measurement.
{"formula": "CoNiSi4", "space_group": "P4/mmm", "property": "core-level shift in X-ray photoemission", "of": {"line": "Co 2p", "reference": "CoTe₂, in space group 164"}, "method": {"name": "r²SCAN without spin–orbit coupling, with a core electron lifted to the Fermi level on one atom in a supercell of 48 atoms, and the valence electrons relaxed (ΔSCF). Our own script subtracts the reference crystal's result", "program": "VASP 6.6.1", "known_error": "In our tests on 43 lines of metals it missed the measured shifts by 0.3 eV on average, and Pd's and Pt's in intermetallics were about 0.6 too high."}, "notes": ["A positive shift is a higher binding energy than the reference's. The initial-state part is from the level's depth in the ground state, and the screening part is positive where the hole is screened less well than in the reference. Satellites, vibrations and surfaces are left out.", "The level's depth is from the crystal's own cell, and the screening part from two runs of the supercell with the same settings, with the hole and without. There the hole's atom is a species of its own, and the others may have softer PAW files.", "The reference was calculated at its structure as relaxed in r²SCAN+rVV10."], "caution": "Some of these results are doubtful; see the notes after them.", "structure": {"cell": {"a": 3.773, "c": 5.33}, "sites": [["Co", "1a", 0, 0, 0], ["Ni", "1d", 0.5, 0.5, 0.5], ["Si", "4i", 0, 0.5, 0.2458]], "relaxed_in": "r²SCAN", "starting_structure": "an ordered model of a disordered alloy, made by putting other elements into a structure from the Materials Project or the Crystallography Open Database and relaxing it with the learned potential PET-OMat"}, "values": {"binding_energy_from_the_fermi_level_eV": 779.01, "binding_energy_shift_eV": 0.95, "initial_state_part_eV": 0.7, "screening_part_eV": 0.25, "counted_from": "the Fermi level", "reference_counted_from": "the Fermi level"}, "ground_state": {"method": "r²SCAN", "program": "our DFT code", "energy_above_hull_meV_per_atom": 0, "magnetic_order": "none"}, "notes_on_the_results": {"notes": ["The supercell has few carriers with which to screen the hole, and its Fermi level rises by 0.4 eV, so the energy may be too high by up to that much."]}, "run_times": {"this_property": ["VASP, r²SCAN ground state with its core levels, 2 runs: 59 s (6 atoms, 1,134 k-points) and 1.9 min (3 atoms, 3,600 k-points) on 16 vCPUs (AMD EPYC).", "VASP, r²SCAN ΔSCF core-level binding energy from a ground state and a core-hole run, 2 runs: 7.7 min (48 atoms, 32 k-points) and 18 min (54 atoms, 25 k-points) on 16 vCPUs.", "Together these used 7.7 vCPU-hours.", "Its runs, timed or not, include those on its reference."]}}